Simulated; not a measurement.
{"formula": "ScAlO3", "space_group": "Pnma", "property": "point defect", "of": {"defect": "Mg on Sc's site"}, "method": {"name": "r²SCAN supercell at one k-point, searched from several starting structures in PBEsol, relaxed in VASP, given its energies by single points in our DFT code, corrected for its size, and set against HSE06's band edges", "program": "VASP 6.6.1 for the supercells' structures, with our DFT code for their energies, our DFT code for the band edges and the permittivity, and pydefect 0.10.1 for the correction", "known_error": "Twenty-four acceptors' levels were 0.26 eV from measured ones on average, and mostly too deep, and localised holes were up to 0.8 eV too deep; formation energies were 0.5 eV off for Schottky and Frenkel pairs, nearly all in halides, and a like calculation of neutral oxygen vacancies was 0.8 eV off. All those tests but the oxygen vacancies' had VASP's energies for the supercells, and not our DFT code's. The cells weren't relaxed again in our DFT code, which would usually change the energies only slightly. A capture's relaxation and emission peak are more sensitive to that."}, "notes": ["Charges from +1 to −1 were calculated, in a supercell of 80 atoms whose images lie 9.9 Å apart. There, at one mean-value k-point, away from Γ, VASP relaxed seven defect structures with PBEsol, and then, with r²SCAN, the best at each charge that the defect held. A relaxation stops, often at its first step in the second functional, once it is predicted to gain under 4 meV more in the first or 8 meV in the second, and that gain is counted. One that runs out of steps may have up to 50 meV left. The size correction (after Kumagai and Oba) uses a static permittivity of 16 to 20 by axis.", "The remaining notes are on the crystal's structure and ground state.", "The gap in r²SCAN is typically 20 to 30% too narrow, by our tests."], "caution": "Some of these results are doubtful; see the notes after them.", "structure": {"cell": {"a": 5.223, "b": 7.211, "c": 4.929}, "sites": [["Sc", "4c", 0.0695, 0.25, 0.4784], ["Al", "4a", 0, 0, 0], ["O", "4c", 0.4555, 0.25, 0.6208], ["O", "8d", 0.1947, 0.5617, 0.6915]], "relaxed_in": "r²SCAN", "starting_structure": "a measured one from the Crystallography Open Database"}, "values": {"host_band_gap_eV": 6.57, "stable_charges": [0, -1], "further_charges_may_be_stable": true, "transition_levels": [{"charges": "0/-1", "above_valence_band_eV": 1.0, "below_conduction_band_eV": 5.57, "kind": "hole localised at the defect"}], "formation_energy_with_fermi_level_at_valence_band_top_eV": {"+1": null, "0": 1.96, "-1": 2.96}, "formation_energy_with_fermi_level_in_mid_gap_eV": -0.32, "growth_for_these_energies": {"favours_the_defect": "most", "chemical_potentials_from_elements_at_0_K_eV": {"Mg": -5.14, "Sc": -8.0}, "in_equilibrium_with": ["the phases into which the crystal would decompose, in its place", "O₂ gas at 1000 K and 1 bar", "solid Sc₃AlO₆ from Alexandria", "solid MgAl₂O₄ from the Materials Project"]}, "unpaired_electrons": {"0": 1, "-1": 0}, "capture_of_a_carrier": {"charge_before": 0, "captures": "electron", "zero_phonon_line_eV": 5.57, "relaxation_energy_eV": 1.41, "mean_phonon_energy_meV": 64, "huang_rhys_factor": 22.0, "classical_barrier_to_nonradiative_capture_eV": 3.08, "emission_peak_if_radiative_eV": 4.16, "emission_width_at_300_K_eV": 0.77}}, "ground_state": {"method": "r²SCAN", "program": "our DFT code", "energy_above_hull_meV_per_atom": 15, "magnetic_order": "none"}, "notes_on_the_results": {"notes": ["Aligned by the mean electrostatic potential, HSE06's valence-band top lies 0.77 eV below r²SCAN's, and its conduction-band bottom 0.59 eV above r²SCAN's, whose gap is 5.22 eV with the supercell's settings. Unless it is said below, a deep level stays put while those edges move, so its depth changes by that edge's shift.", "The formation energies and levels are from single points in our DFT code with r²SCAN, at the same k-point, on the structures that VASP relaxed: the perfect cell's and the defect's at charges of +1 and −1, and also as the trapped hole distorts it. The elements' energies are our DFT code's too, as the chemical potentials are. The structures, the spins, the orbitals that decide which states count and the relaxation that follows a capture are VASP's. So are r²SCAN's own gap and band edges above, and the energy by which the perfect crystal traps a carrier, which therefore compares only roughly with the energies here.", "At the level (0/−1) the hole is localised on a pair of O that were 2.73 Å apart. Its energy is taken from the orbital that it empties, in the distorted cell with that orbital filled, since r²SCAN would spread it out, and moves with the valence-band top from r²SCAN to HSE06. It isn't known whether the defect can turn positive, since no starting structure put a second hole into the first one's distortion.", "At a charge of −1, it has 6 O at 2.01 to 2.48 Å, where Sc had 6 O at 2.06 to 2.31 Å. At a charge of 0 the defect has the localised hole. It is shared by two O, which close from 2.73 to 2.37 Å and hold 42% and 41% of its orbital.", "At a charge of +1 it or the atoms near it can rearrange, but the best such structure that was found didn't come out stable: it has 6 O at 1.99 to 2.12 Å, where Sc had 6 O at 2.06 to 2.31 Å, and lies 0.4 Å off the site.", "These energies put the crystal 15 meV per atom above its competing phases of other formulas, which is within the functional's error, so it is taken as level with them, which narrows the chemical potentials' range or fixes them.", "At a charge of 0 the defect can capture an electron from the conduction-band bottom, which frees 5.57 eV. The atoms then move, by 2.1 amu^½ Å in mass-weighted distance, and give 1.41 eV to phonons, so the emission peaks at 4.16 eV. Of that relaxation, 0.42 eV is the correction for the cell's size, mostly for the ions' polarisation beyond it. The motion and its forces are only those within the cell. By the forces that set off that motion, the phonons' mean energy is 64 meV, and so the Huang–Rhys factor is 22. That makes the band 0.71 eV wide at half its height in the cold, and 0.77 eV at 300 K. The two states' parabolas cross 3.1 eV up, which is the classical barrier to capture without light. Any error in HSE06's gap passes into these energies. Stiff modes rule the phonons' mean energy, so the Huang–Rhys factor is a lower bound. The electron is taken from its band's edge, though by this method it first traps itself in this crystal, by 0.58 eV, which would lower the zero-phonon line by as much. In our tests in GaN, this method's emission peaks were 0.15 to 0.9 eV too low.", "By this method a hole also traps itself in the perfect crystal, by 0.43 eV, so no more than the rest of its depth binds it to the defect.", "O₂ is taken as no richer than at 1000 K and 1 bar, and all else is at 0 K. With the Fermi level less than 3.61 eV below the conduction-band bottom its energy is below zero, so it would form until it had pushed the Fermi level back.", "Only the nearest neighbours are listed, so longer bonds may be left out. HSE06 often makes so wide a gap too narrow, by a few tenths of an eV or, in the widest, by over 2 eV, so levels may lie further from one edge or both than is given, and one just inside the true gap may be missed. The edges' error also passes into the formation energies of charged states, and of those with a shallow or localised carrier.", "With two or more holes, this defect may have a lower structure than the search found, since two O atoms can then bond, and not every pair was tried. So the values that this is likeliest to change aren't given, and the others are for the structures that were found."]}, "run_times": {"this_property": ["Our DFT code, r²SCAN single point, 5 runs: from 7 s (20 atoms, 72 k-points) to 23 s (80 atoms, 1 k-point, charged cell) on 4 vCPUs, summing to 85 s.", "Our DFT code, HSE06 single point with band energies (20 atoms, 36 k-points, bands at 4 k-points): 47 s on 16 vCPUs (AMD EPYC).", "Our DFT code, r²SCAN single point with band energies, 2 runs (20 atoms, 96 k-points): 12 s (bands at 14 k-points) and 13 s (bands at 4 k-points) on 4 vCPUs.", "Our DFT code, r²SCAN DFPT Γ-point phonons, permittivity and Born charges with their ground state (20 atoms, 72 k-points, further k-points of its own for the field's response): 28 s on 16 vCPUs (AMD EPYC).", "pydefect, finite-size charge corrections, 16 runs: 2 to 3 s each on 4 vCPUs, summing to 35 s.", "Its runs, timed or not, include those on the perfect crystal, and any on an element, but not those behind its hull of competing phases."]}}